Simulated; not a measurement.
{"series": "On the (110) face of a rutile difluoride, AlCl₃ hands one Cl to a metal atom, and leaves with one of the surface's halogen atoms", "what_changes": "the compound", "about": "These values are gathered from the members' own records, and the series may have further members that aren't given here. A pair of members is compared in the methods that have both. The methods disagree on it if two put it in opposite orders, each by more than any stated margin, and it's otherwise too close to tell if one is within that margin. Signs are counted likewise. A percentage is null where the mean size is within the margin. Agreement between methods doesn't show that they're right.", "quantities": [{"quantity": "the largest rise on the whole way from the reactants to the products, any desorption included, in eV", "methods_and_checks": ["A model of a step in thermal atomic layer etching. Materials and reagents are varied systematically, so this pair needn't be a known or workable etch. A star marks what is bound to the surface. Each gas is the one written molecule, though some would condense or form dimers, as those of Al and Ga do strongly. Plane-wave PAW DFT on slabs in the DFT code, with no zero-point terms. A learned potential proposed the structures, r²SCAN+rVV10 converged them, and any other method is a single point on those. This sort missed our check against the temperatures at which chlorosilanes begin to exchange Cl for F on fluoride powders, which tests only an order. Over 14 cases, the path's highest point over the free reagent in r²SCAN+rVV10 put 16 of 22 like pairs (73%) in the measured order, where the mark was 75% and chance gives 50%. No other reagent or sort of surface was tested. Si(CH₃)₄, which doesn't react, lay above SiCl₄ on 5 of the 5 fluorides that have both values, where the mark was 5 of 6. No single step's measured barrier was found. RPBE has no dispersion term, so can put a state that dispersion binds, as it does a large adsorbed molecule, far too high. The methods' agreement is therefore also counted without it. A search with twice the effort and another seed led DFT to a highest saddle or a product over 0.1 eV lower in 8 of 28 repeated cases (by up to 1.19 eV), and to another sort of outcome in 3. On bare oxides alone, it found a lower one in 4 of 7. "], "members": [{"member": "MgF₂", "note": "F* + AlCl₃ → Cl* + AlFCl₂. Al goes to a bridging F that isn't bonded to that Mg atom. Once the gas had left, the ligand moved to another atom. The path was followed only to where the leaving halogen is still bonded to the surface, so a saddle may follow, and the rise may be larger. In r²SCAN+rVV10 it is the leaving molecule's desorption (with any later settling of the surface), after the exchange, from the most strongly bound state that a separate search found, into which no path was calculated. Along the path alone it's 2.58 eV. No saddle was found on its path. Its own record lists a doubt.", "r²SCAN+rVV10": 2.86, "HSE06-D3(BJ)": 2.77, "rev-vdW-DF2": 2.38, "RPBE": 1.29, "ωB97M-V": 2.78}, {"member": "ZnF₂", "note": "F* + AlCl₃ → Cl* + AlFCl₂. Al goes to a bridging F that isn't bonded to that Zn atom. In r²SCAN+rVV10 it is the leaving molecule's desorption (with any later settling of the surface), after the exchange, from the most strongly bound state that a separate search found, into which no path was calculated. Along the path alone it's 2.41 eV. No saddle was found on its path.", "r²SCAN+rVV10": 2.98, "HSE06-D3(BJ)": 2.83, "rev-vdW-DF2": 2.36, "RPBE": 1.03, "ωB97M-V": 2.82}], "agreement": {"margin": 0.03, "all methods but RPBE": {"on_each_member's_sign": {"agree": 2, "disagree": 0}, "on_each_pair's_order": {"agree": 0, "disagree": 0, "too_close_to_tell": 1}}, "all methods": {"on_each_member's_sign": {"agree": 2, "disagree": 0}, "on_each_pair's_order": {"agree": 0, "disagree": 1}}, "HSE06-D3(BJ) against r²SCAN+rVV10": {"on_each_member's_sign": {"agree": 2, "disagree": 0}, "on_each_pair's_order": {"agree": 1, "disagree": 0}, "mean_difference": -0.12, "mean_absolute_difference_as_percent_of_the_mean_size": 4.1, "mean_absolute_difference_in_changes_between_members_as_percent_of_their_mean_size": 50.0}, "rev-vdW-DF2 against r²SCAN+rVV10": {"on_each_member's_sign": {"agree": 2, "disagree": 0}, "on_each_pair's_order": {"agree": 0, "disagree": 0, "too_close_to_tell": 1}, "mean_difference": -0.55, "mean_absolute_difference_as_percent_of_the_mean_size": 18.8, "mean_absolute_difference_in_changes_between_members_as_percent_of_their_mean_size": 116.7}, "ωB97M-V against r²SCAN+rVV10": {"on_each_member's_sign": {"agree": 2, "disagree": 0}, "on_each_pair's_order": {"agree": 1, "disagree": 0}, "mean_difference": -0.12, "mean_absolute_difference_as_percent_of_the_mean_size": 4.1, "mean_absolute_difference_in_changes_between_members_as_percent_of_their_mean_size": 66.7}, "RPBE against r²SCAN+rVV10": {"on_each_member's_sign": {"agree": 2, "disagree": 0}, "on_each_pair's_order": {"agree": 0, "disagree": 1}, "mean_difference": -1.76, "mean_absolute_difference_as_percent_of_the_mean_size": 60.3, "mean_absolute_difference_in_changes_between_members_as_percent_of_their_mean_size": 316.7}}}, {"quantity": "the adsorption energy, in eV", "methods_and_checks": ["A model of a step in thermal atomic layer etching. Materials and reagents are varied systematically, so this pair needn't be a known or workable etch. A star marks what is bound to the surface. Each gas is the one written molecule, though some would condense or form dimers, as those of Al and Ga do strongly. Plane-wave PAW DFT on slabs in the DFT code, with no zero-point terms. A learned potential proposed the structures, r²SCAN+rVV10 converged them, and any other method is a single point on those. This sort missed our check against the temperatures at which chlorosilanes begin to exchange Cl for F on fluoride powders, which tests only an order. Over 14 cases, the path's highest point over the free reagent in r²SCAN+rVV10 put 16 of 22 like pairs (73%) in the measured order, where the mark was 75% and chance gives 50%. No other reagent or sort of surface was tested. Si(CH₃)₄, which doesn't react, lay above SiCl₄ on 5 of the 5 fluorides that have both values, where the mark was 5 of 6. No single step's measured barrier was found. RPBE has no dispersion term, so can put a state that dispersion binds, as it does a large adsorbed molecule, far too high. The methods' agreement is therefore also counted without it. A search with twice the effort and another seed led DFT to a highest saddle or a product over 0.1 eV lower in 8 of 28 repeated cases (by up to 1.19 eV), and to another sort of outcome in 3. On bare oxides alone, it found a lower one in 4 of 7. "], "members": [{"member": "MgF₂", "note": "F* + AlCl₃ → Cl* + AlFCl₂. The gas is bound as an adduct, by its Al to the surface's F. Once the gas had left, the ligand moved to another atom. Its own record lists a doubt.", "r²SCAN+rVV10": -2.46, "HSE06-D3(BJ)": -2.45, "rev-vdW-DF2": -2.02, "RPBE": -0.87, "ωB97M-V": -2.42}, {"member": "ZnF₂", "note": "F* + AlCl₃ → Cl* + AlFCl₂. The gas is bound as an adduct, by its Al to the surface's F.", "r²SCAN+rVV10": -2.89, "HSE06-D3(BJ)": -2.73, "rev-vdW-DF2": -2.4, "RPBE": -1.06, "ωB97M-V": -2.82}], "agreement": {"margin": 0.03, "all methods but RPBE": {"on_each_member's_sign": {"agree": 2, "disagree": 0}, "on_each_pair's_order": {"agree": 1, "disagree": 0}}, "all methods": {"on_each_member's_sign": {"agree": 2, "disagree": 0}, "on_each_pair's_order": {"agree": 1, "disagree": 0}}, "HSE06-D3(BJ) against r²SCAN+rVV10": {"on_each_member's_sign": {"agree": 2, "disagree": 0}, "on_each_pair's_order": {"agree": 1, "disagree": 0}, "mean_difference": 0.085, "mean_absolute_difference_as_percent_of_the_mean_size": 3.2, "mean_absolute_difference_in_changes_between_members_as_percent_of_their_mean_size": 34.9}, "rev-vdW-DF2 against r²SCAN+rVV10": {"on_each_member's_sign": {"agree": 2, "disagree": 0}, "on_each_pair's_order": {"agree": 1, "disagree": 0}, "mean_difference": 0.465, "mean_absolute_difference_as_percent_of_the_mean_size": 17.4, "mean_absolute_difference_in_changes_between_members_as_percent_of_their_mean_size": 11.6}, "ωB97M-V against r²SCAN+rVV10": {"on_each_member's_sign": {"agree": 2, "disagree": 0}, "on_each_pair's_order": {"agree": 1, "disagree": 0}, "mean_difference": 0.055, "mean_absolute_difference_as_percent_of_the_mean_size": 2.1, "mean_absolute_difference_in_changes_between_members_as_percent_of_their_mean_size": 7.0}, "RPBE against r²SCAN+rVV10": {"on_each_member's_sign": {"agree": 2, "disagree": 0}, "on_each_pair's_order": {"agree": 1, "disagree": 0}, "mean_difference": 1.71, "mean_absolute_difference_as_percent_of_the_mean_size": 63.9, "mean_absolute_difference_in_changes_between_members_as_percent_of_their_mean_size": 55.8}}}, {"quantity": "the reaction energy, in eV", "methods_and_checks": ["A model of a step in thermal atomic layer etching. Materials and reagents are varied systematically, so this pair needn't be a known or workable etch. A star marks what is bound to the surface. Each gas is the one written molecule, though some would condense or form dimers, as those of Al and Ga do strongly. Plane-wave PAW DFT on slabs in the DFT code, with no zero-point terms. A learned potential proposed the structures, r²SCAN+rVV10 converged them, and any other method is a single point on those. This sort missed our check against the temperatures at which chlorosilanes begin to exchange Cl for F on fluoride powders, which tests only an order. Over 14 cases, the path's highest point over the free reagent in r²SCAN+rVV10 put 16 of 22 like pairs (73%) in the measured order, where the mark was 75% and chance gives 50%. No other reagent or sort of surface was tested. Si(CH₃)₄, which doesn't react, lay above SiCl₄ on 5 of the 5 fluorides that have both values, where the mark was 5 of 6. No single step's measured barrier was found. RPBE has no dispersion term, so can put a state that dispersion binds, as it does a large adsorbed molecule, far too high. The methods' agreement is therefore also counted without it. A search with twice the effort and another seed led DFT to a highest saddle or a product over 0.1 eV lower in 8 of 28 repeated cases (by up to 1.19 eV), and to another sort of outcome in 3. On bare oxides alone, it found a lower one in 4 of 7. "], "members": [{"member": "MgF₂", "note": "F* + AlCl₃ → Cl* + AlFCl₂. Once the gas had left, the ligand moved to another atom. A first search with the ligand held on the reacting atom put it 0.5 eV higher in r²SCAN+rVV10. Its own record lists a doubt.", "r²SCAN+rVV10": 0.12, "HSE06-D3(BJ)": 0.07, "rev-vdW-DF2": 0.17, "RPBE": 0.31, "ωB97M-V": 0.09}, {"member": "ZnF₂", "note": "F* + AlCl₃ → Cl* + AlFCl₂.", "r²SCAN+rVV10": -0.49, "HSE06-D3(BJ)": -0.45, "rev-vdW-DF2": -0.53, "RPBE": -0.29, "ωB97M-V": -0.52}], "agreement": {"margin": 0.03, "all methods but RPBE": {"on_each_member's_sign": {"agree": 2, "disagree": 0}, "on_each_pair's_order": {"agree": 1, "disagree": 0}}, "all methods": {"on_each_member's_sign": {"agree": 2, "disagree": 0}, "on_each_pair's_order": {"agree": 1, "disagree": 0}}, "HSE06-D3(BJ) against r²SCAN+rVV10": {"on_each_member's_sign": {"agree": 2, "disagree": 0}, "on_each_pair's_order": {"agree": 1, "disagree": 0}, "mean_difference": -0.005, "mean_absolute_difference_as_percent_of_the_mean_size": 14.8, "mean_absolute_difference_in_changes_between_members_as_percent_of_their_mean_size": 14.8}, "rev-vdW-DF2 against r²SCAN+rVV10": {"on_each_member's_sign": {"agree": 2, "disagree": 0}, "on_each_pair's_order": {"agree": 1, "disagree": 0}, "mean_difference": 0.005, "mean_absolute_difference_as_percent_of_the_mean_size": 14.8, "mean_absolute_difference_in_changes_between_members_as_percent_of_their_mean_size": 14.8}, "ωB97M-V against r²SCAN+rVV10": {"on_each_member's_sign": {"agree": 2, "disagree": 0}, "on_each_pair's_order": {"agree": 1, "disagree": 0}, "mean_difference": -0.03, "mean_absolute_difference_as_percent_of_the_mean_size": 9.8, "mean_absolute_difference_in_changes_between_members_as_percent_of_their_mean_size": 0.0}, "RPBE against r²SCAN+rVV10": {"on_each_member's_sign": {"agree": 2, "disagree": 0}, "on_each_pair's_order": {"agree": 1, "disagree": 0}, "mean_difference": 0.195, "mean_absolute_difference_as_percent_of_the_mean_size": 63.9, "mean_absolute_difference_in_changes_between_members_as_percent_of_their_mean_size": 1.6}}}]}